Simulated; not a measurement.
{"formula": "Mo3Pd2N", "space_group": "P4_132", "property": "vacancy", "of": {"defect": "Pd vacancy", "charge": 0}, "method": {"name": "r²SCAN supercell, relaxed in a fixed cell", "program": "dft", "known_error": "In 25 pure metals the vacancy's energy was 0.3 eV from the measured one on average and up to 1.1 eV off; no alloy or metallic compound was checked, and of magnetic compounds only two oxides, whose O vacancies were 0.3 and 0.9 eV too high."}, "notes": ["It is in a supercell of 48 atoms that repeats every 9.6 Å.", "In the compound the chemical potential of Pd is at most its element's, and wherever it is lower, the vacancy costs less by as much."], "values": {"formation_energy_with_its_atom_put_in_its_element_eV": 1.55, "the_same_with_no_atom_moved_eV": 2.26, "element_as": "fcc Pd (space group Fm-3m, ferromagnetic in r²SCAN, unlike the real metal; the moments lower that metal by about 10 meV per Pd atom)", "change_of_net_moment_muB": 0.0}, "structure": {"cell": {"a": 6.823}, "sites": [["Mo", "12d", 0.125, 0.2019, 0.4519], ["Pd", "8c", 0.0601, 0.0601, 0.0601], ["N", "4a", 0.375, 0.375, 0.375]], "relaxed_in": "r²SCAN", "starting_structure": "a measured one from the Crystallography Open Database"}, "ground_state": {"method": "r²SCAN", "program": "dft", "energy_above_hull_meV_per_atom": 0, "magnetic_order": "none"}, "notes_on_the_results": {"notes": ["Relaxing moves the nearest atoms: 3 Pd by 0.32 Å inwards; 9 Mo by 0.02 Å outwards on average.", "A learned potential (PET-OMat) gave DFT its first guess, and found no other low minimum by pushing the atoms around this vacancy. From the undistorted crystal, DFT reached the same energy."]}, "run_times": {"this_property": ["The learned potential PET-OMat, relaxations of a supercell with a vacancy (47 atoms, 1 defect position): 15 s on 16 vCPUs (AMD EPYC).", "r²SCAN relaxation in a fixed cell, 3 runs (3×3×3 k-mesh): from 30 s (48 atoms, 4 steps) to 45 s (47 atoms, 6 steps) on 16 vCPUs (Intel Xeon), summing to 2.0 min.", "r²SCAN single point, 7 runs: from 16 s (24 atoms, 432 k-points) to 1.9 min (47 atoms, 6×6×6 k-mesh) on 16 vCPUs, summing to 5.8 min.", "r²SCAN single point (24 atoms, 54 k-points): 32 s on 4 vCPUs (Intel Xeon).", "Together these used 2.2 vCPU-hours.", "Its runs, timed or not, include those on the perfect crystal, but not any shared ones behind its element's energy."]}}